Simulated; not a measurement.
{"formula": "YPSe2S2", "space_group": "P-1", "property": "dielectric response", "method": {"name": "r²SCAN perturbation theory for the field, and r²SCAN+rVV10 finite displacements for the vibrations, at 0 K", "program": "dft", "known_error": "In our tests against measurements, in r²SCAN, electronic permittivities of main-group and closed-shell compounds were typically 4% too high (65 crystals), and static ones under 20 were 4% off (85, mostly measured at room temperature)."}, "notes": ["The indices and the reflectance, at normal incidence, hold well below the gap and above the vibrations, and the polarisability is by Clausius and Mossotti's relation. A single permittivity is a mean over directions, and the single index and the reflectance follow from the mean electronic permittivity. The principal indices are listed lowest first, and the birefringence is their spread.", "Tensors have x along a and y in the plane of a and b, and a Born tensor is that of the atom at its site's listed position, with a row for each direction of the field. An element's sites are numbered in the structure's order.", "The listed frequencies are harmonic, at Γ and transverse, with each degenerate set given once. Stability away from Γ wasn't calculated.", "The remaining notes are on the crystal's structure and ground state.", "The gap in r²SCAN+rVV10 is typically 20 to 30% too narrow, by our tests."], "structure": {"cell": {"a": 6.489, "b": 6.548, "c": 7.028, "alpha": 88.51, "beta": 87.02, "gamma": 86.55}, "sites": [["Y", "2i", 0.2037, 0.2248, 0.0611], ["P", "2i", 0.2966, 0.7519, 0.7941], ["Se", "2i", 0.3724, 0.7629, 0.0995], ["Se", "2i", 0.4293, 0.2584, 0.393], ["S", "2i", 0.0972, 0.0034, 0.746], ["S", "2i", 0.1081, 0.5135, 0.7616]], "relaxed_in": "r²SCAN+rVV10", "starting_structure": "a calculated one from the Open Quantum Materials Database"}, "values": {"static_permittivity": 10.6, "electronic_permittivity": 5.63, "ionic_permittivity": 4.93, "refractive_index": 2.37, "principal_refractive_indices": [2.215, 2.388, 2.507], "birefringence": 0.292, "reflectance_below_the_gap": 0.166, "electronic_polarisability_Å3_per_formula_unit": 21.6, "static_permittivity_tensor": [[10.7, -0.5, -0.44], [-0.5, 15.2, 0.71], [-0.44, 0.71, 5.76]], "electronic_permittivity_tensor": [[6.22, -0.02, -0.28], [-0.02, 5.69, 0.13], [-0.28, 0.13, 4.99]], "born_charges_e": [{"site": "Y", "mean": 3.36, "tensor": [[4.36, 0.06, -0.16], [-0.08, 3.54, 0.03], [0.14, 0.13, 2.18]]}, {"site": "P", "mean": 2.35, "tensor": [[3.18, 0.04, -0.26], [0.19, 2.29, 0.19], [-0.65, 0.13, 1.59]]}, {"site": "Se1", "mean": -1.41, "tensor": [[-1.93, 0.13, 0.11], [0.04, -1.44, -0.17], [0.15, -0.14, -0.86]]}, {"site": "Se2", "mean": -1.2, "tensor": [[-1.93, -0.07, -0.02], [-0.01, -0.49, -0.08], [0.13, -0.07, -1.17]]}, {"site": "S1", "mean": -1.51, "tensor": [[-1.8, 0.09, 0.13], [0.25, -1.82, -0.18], [0.06, -0.11, -0.91]]}, {"site": "S2", "mean": -1.6, "tensor": [[-1.88, -0.24, 0.22], [-0.39, -2.07, 0.21], [0.16, 0.05, -0.83]]}], "infrared_active_frequencies_cm-1": [46, 74, 121, 147, 162, 176, 183, 185, 218, 248, 265, 339, 467, 510, 526], "permittivity_that_each_adds": [2.4, 0.06, 0.12, 0.06, 0.73, 0.33, 0.15, 0.17, 0.12, 0.28, 0.08, 0.05, 0.08, 0.16, 0.15], "other_optical_frequencies_cm-1": [77, 83, 86, 98, 104, 107, 147, 154, 161, 187, 209, 228, 246, 258, 338, 458, 519, 535], "highest_polar_longitudinal_frequency_cm-1": 547}, "ground_state": {"method": "r²SCAN+rVV10", "program": "dft", "energy_above_hull_meV_per_atom": 5, "magnetic_order": "none"}, "notes_on_the_results": {"notes": ["Light that passes straight through the layers has indices of 2.384 and 2.491, which differ by 0.107.", "For a field straight across the layers the static permittivity is 5.76. Of the 4.93 that the ions add to the mean permittivity, 2.40 comes from the vibration at 46 cm⁻¹ (kinetic energy 43% Se, 38% Y and 19% S) and 0.73 from that at 162 cm⁻¹ (58% Y and 33% Se). The polar vibrations' mean frequency, weighted by what each adds and taken over inverse squares, is 64 cm⁻¹.", "The lowest optical vibration's kinetic energy is 43% Se, 38% Y and 19% S, and the highest one's 66% P and 30% S.", "The structure's symmetry forbids piezoelectricity."]}, "run_times": {"this_property": ["r²SCAN+rVV10 finite-difference Γ-point phonons with their ground state (12 atoms, 48 k-points): 2.9 min on 16 vCPUs (Intel Xeon).", "r²SCAN DFPT permittivity and Born charges with their ground state (12 atoms, 48 k-points, further k-points of its own for the field's response): 43 s on 16 vCPUs (Intel Xeon).", "Together these used 57 vCPU-minutes."]}}